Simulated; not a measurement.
{"formula": "AgMoO3F", "space_group": "P2_1/m", "property": "electronic permittivity and Born charges", "method": {"name": "HSE06 perturbation theory, with the ions held, on the structure from r²SCAN", "program": "dft", "known_error": "In our tests of HSE06 on 19 crystals without moments, the electronic permittivity was typically 2% from the measured one, and at worst 35% too low."}, "notes": ["The indices and the reflectance, at normal incidence, hold well below the gap and above the vibrations, and the polarisability is by Clausius and Mossotti's relation. A single permittivity is a mean over directions, and the single index and the reflectance follow from the mean electronic permittivity. The principal indices are listed lowest first, and the birefringence is their spread.", "Tensors have x along a and y in the plane of a and b, and a Born tensor is that of the atom at its site's listed position, with a row for each direction of the field. An element's sites are numbered in the structure's order.", "The structure's stability wasn't tested in HSE06.", "The remaining notes are on the crystal's structure and ground state.", "r²SCAN puts Cu's and Ag's filled d levels too high, so such a compound's gap is typically 0.8 to 1.5 eV too narrow, and can close."], "caution": "The crystal's structure or ground state is in some doubt; see the notes after the results.", "structure": {"cell": {"a": 6.751, "b": 3.692, "c": 7.683, "beta": 117.95}, "sites": [["Ag", "2e", 0.0843, 0.25, 0.1806], ["Mo", "2e", 0.4271, 0.25, 0.7841], ["O", "2e", 0.2874, 0.25, 0.5348], ["O", "2e", 0.5695, 0.25, 0.1394], ["O", "2e", 0.7096, 0.25, 0.8331], ["F", "2e", 0.1407, 0.25, 0.8147]], "relaxed_in": "r²SCAN", "starting_structure": "a guess, made by putting other elements into another crystal's structure, and relaxing or resizing it with learned potentials"}, "values": {"electronic_permittivity": 4.23, "refractive_index": 2.06, "principal_refractive_indices": [1.895, 2.091, 2.174], "birefringence": 0.278, "reflectance_below_the_gap": 0.12, "electronic_polarisability_Å3_per_formula_unit": 10.5, "electronic_permittivity_tensor": [[4.32, 0, 0.19], [0, 4.73, 0], [0.19, 0, 3.64]], "born_charges_e": [{"site": "Ag", "mean": 1.43, "tensor": [[1.58, 0, 0.19], [0, 1.32, 0], [0.12, 0, 1.4]]}, {"site": "Mo", "mean": 5.84, "tensor": [[5.06, 0, -0.05], [0, 8.01, 0], [0.31, 0, 4.44]]}, {"site": "O1", "mean": -1.31, "tensor": [[-0.48, 0, -0.3], [0, -0.7, 0], [-0.14, 0, -2.74]]}, {"site": "O2", "mean": -2.82, "tensor": [[-0.89, 0, 0.57], [0, -6.04, 0], [0.26, 0, -1.54]]}, {"site": "O3", "mean": -1.52, "tensor": [[-2.39, 0, -0.56], [0, -1.33, 0], [-0.53, 0, -0.86]]}, {"site": "F", "mean": -1.61, "tensor": [[-2.87, 0, 0.14], [0, -1.27, 0], [-0.02, 0, -0.71]]}]}, "ground_state": {"method": "r²SCAN", "program": "dft", "energy_above_hull_meV_per_atom": 0, "magnetic_order": "none"}, "notes_on_the_results": {"notes": ["The remaining notes are on the crystal's structure and ground state.", "The crystal's relaxation moved far from the starting structure."]}, "run_times": {"this_property": ["HSE06 single point (12 atoms, 32 k-points): 18 s on 16 vCPUs (Intel Xeon).", "HSE06 DFPT permittivity and Born charges with their ground state (12 atoms, 32 k-points, further k-points of its own for the field's response): 2.5 min on 16 vCPUs (Intel Xeon).", "Together these used 45 vCPU-minutes."]}}